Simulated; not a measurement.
{"material": "amorphous La₀.₅Ta₀.₅O₁.₇₁N₀.₁₉ on InAs", "family": "amorphous insulators on silicon, germanium and other cubic channels", "design": {"channel": "InAs", "host": "La", "guest": "Ta", "share": 0.5, "nitrogen": 0.1}, "what": "one cell of amorphous La₀.₅Ta₀.₅O₁.₇₁N₀.₁₉", "formula": "La16Ta16N6O55", "method": "Quenched from the melt with the learned potential PET-MAD, which also gave the vibrations, and relaxed with its cell in r²SCAN (our DFT code). The gap with vibrations is from one snapshot, so its difference from the gap at rest is noisy. A gap is at Γ. It passes over one filled level for every 20 anions, and up to as many empty ones that are spread over fewer than ten atoms. The optical permittivity is from r²SCAN in VASP.", "check_against_measurements": {"summary": "This method failed its check, against internal photoemission from one group on 12 channels and photoemission from seven groups on silicon. Between channels, a change in the insulator's conduction edge over the channel's valence edge was 0.68 eV off (root mean square), where 0.5 was allowed and predicting no change gives 0.70. A change of insulator was 0.69 eV off for electrons, against 0.64, and 0.87 for holes, against 0.92. Without silica, both were about twice as far off as predicting no change. Against internal photoemission, the conduction edges of insulators other than silica lay 0.5 eV too low on silicon, on average, and 0.5 eV too high on germanium. Barriers for holes were 0.7 eV too high on average, and Al₂O₃'s and HfO₂'s on silicon 0.9 to 2.3 eV too high. Nine of the alloy channels weren't compared, SiGe among them. The channel's gap, which the barrier for electrons subtracts, is unchecked, as are the density, the permittivity and the bonds.", "properties": {}}, "caveats": ["By our own rule, a cell is partly crystallised if its cations' strongest Bragg peak is over half a perfect crystal's. Glassy ones have 0.15 to 0.4 of it, and some lie between.", "The hybrid's gaps of these glasses can miss those of real films by about 2 eV either way. Silica's is 9.9 eV against a measured 8.9 (Afanas'ev and Stesmans, 2000)."], "quench_ps": 13.8, "partly_crystallised": false, "density_g_cm3": 6.554, "optical_permittivity_zz": 3.979, "gap_ev": {"r2scan": 3.984, "hse06": 4.957, "dielectric_dependent_pbe0": 5.726, "dielectric_dependent_pbe0_with_vibrations": 5.292}, "cations": {"La": {"anions_around": 7.062, "median_bond_angstrom": 2.497}, "Ta": {"anions_around": 5.125, "median_bond_angstrom": 1.93}}, "largest_force_left_ev_angstrom": 0.058, "structure_from_learned_potential": {"lattice_angstrom": [[11.502, 0.0, 0.0], [0.0, 11.502, 0.0], [0.0, 0.0, 11.502]], "sites_fractional": [["O", 0.9291, 0.9187, 0.4222], ["La", 0.1913, 0.8729, 0.1029], ["O", 0.8952, 0.4643, 0.603], ["O", 0.7699, 0.3277, 0.9208], ["O", 0.9038, 0.3118, 0.1548], ["O", 0.259, 0.0688, 0.0345], ["O", 0.3814, 0.3865, 0.5068], ["O", 0.0444, 0.2409, 0.9534], ["La", 0.9255, 0.093, 0.5535], ["Ta", 0.3251, 0.6148, 0.0792], ["Ta", 0.5247, 0.8024, 0.0537], ["Ta", 0.065, 0.3195, 0.0928], ["O", 0.5621, 0.2658, 0.3608], ["O", 0.4808, 0.3172, 0.995], ["O", 0.0279, 0.4652, 0.0255], ["Ta", 0.4328, 0.2245, 0.4695], ["Ta", 0.2265, 0.3314, 0.6252], ["La", 0.6585, 0.5384, 0.928], ["O", 0.2263, 0.3127, 0.1298], ["O", 0.3768, 0.527, 0.2055], ["O", 0.2992, 0.4958, 0.9693], ["O", 0.8484, 0.5371, 0.8093], ["O", 0.8256, 0.7313, 0.2724], ["La", 0.9279, 0.3485, 0.7922], ["O", 0.0309, 0.612, 0.4436], ["Ta", 0.3818, 0.3899, 0.8652], ["Ta", 0.2696, 0.1399, 0.1938], ["La", 0.8243, 0.856, 0.0978], ["O", 0.6666, 0.5059, 0.5816], ["N", 0.2928, 0.4409, 0.7266], ["O", 0.6534, 0.1794, 0.1193], ["O", 0.8812, 0.7792, 0.7695], ["La", 0.2484, 0.4588, 0.3525], ["La", 0.6226, 0.0549, 0.304], ["O", 0.4381, 0.7555, 0.7095], ["La", 0.1748, 0.1133, 0.8438], ["N", 0.6886, 0.4343, 0.1283], ["N", 0.2258, 0.0009, 0.2684], ["La", 0.8949, 0.5459, 0.1904], ["O", 0.0762, 0.1614, 0.1872], ["O", 0.4885, 0.637, 0.0154], ["O", 0.6801, 0.8807, 0.4099], ["O", 0.4341, 0.1342, 0.1687], ["Ta", 0.7871, 0.5884, 0.6579], ["Ta", 0.8169, 0.8041, 0.4157], ["O", 0.3206, 0.2491, 0.3308], ["O", 0.2709, 0.95, 0.7538], ["N", 0.1337, 0.4118, 0.5183], ["O", 0.5768, 0.0607, 0.7762], ["O", 0.1034, 0.2604, 0.7118], ["Ta", 0.6698, 0.1252, 0.6569], ["O", 0.3774, 0.7777, 0.1375], ["Ta", 0.9253, 0.9233, 0.8205], ["La", 0.7197, 0.3427, 0.4733], ["O", 0.8212, 0.7104, 0.5514], ["O", 0.0076, 0.0369, 0.734], ["O", 0.8535, 0.0697, 0.2627], ["N", 0.4663, 0.8934, 0.9255], ["O", 0.8021, 0.9645, 0.9166], ["O", 0.7848, 0.2341, 0.6887], ["O", 0.2864, 0.6143, 0.5029], ["La", 0.0423, 0.6491, 0.9059], ["Ta", 0.9798, 0.4319, 0.4444], ["O", 0.6685, 0.7599, 0.976], ["O", 0.61, 0.9001, 0.1538], ["La", 0.458, 0.5498, 0.6368], ["La", 0.6524, 0.8542, 0.7854], ["La", 0.2534, 0.9903, 0.4757], ["N", 0.5151, 0.4601, 0.8067], ["La", 0.4805, 0.1198, 0.9614], ["O", 0.1545, 0.8263, 0.5344], ["O", 0.2973, 0.1803, 0.5702], ["O", 0.257, 0.7383, 0.9197], ["Ta", 0.7586, 0.2975, 0.0793], ["O", 0.5494, 0.2317, 0.5953], ["O", 0.1725, 0.6585, 0.1179], ["Ta", 0.0097, 0.0395, 0.2806], ["O", 0.3466, 0.2225, 0.8372], ["O", 0.0525, 0.4281, 0.2874], ["O", 0.8327, 0.4809, 0.3729], ["O", 0.7744, 0.9879, 0.6773], ["O", 0.0395, 0.8824, 0.9283], ["La", 0.4907, 0.3481, 0.1839], ["O", 0.0784, 0.0847, 0.4283], ["O", 0.0103, 0.9055, 0.1855], ["Ta", 0.1407, 0.6681, 0.5522], ["O", 0.6619, 0.6575, 0.7443], ["O", 0.9175, 0.2806, 0.4635], ["O", 0.7169, 0.1171, 0.4937], ["O", 0.1027, 0.6415, 0.7065], ["O", 0.9006, 0.6833, 0.0406], ["Ta", 0.3497, 0.8288, 0.8205], ["O", 0.4494, 0.0633, 0.4323]]}, "structure_after_r2scan": {"lattice_angstrom": [[11.459, -0.098, -0.501], [-0.098, 11.542, -0.095], [-0.501, -0.095, 11.673]], "sites_fractional": [["O", 0.9104, 0.9038, 0.459], ["La", 0.195, 0.8732, 0.1007], ["O", 0.9037, 0.4749, 0.6189], ["O", 0.7635, 0.3362, 0.9184], ["O", 0.9133, 0.3266, 0.1463], ["O", 0.2536, 0.0706, 0.0297], ["O", 0.4285, 0.4054, 0.4814], ["O", 0.0221, 0.2154, 0.9424], ["La", 0.9271, 0.0908, 0.5459], ["Ta", 0.3236, 0.6163, 0.0829], ["Ta", 0.5171, 0.805, 0.054], ["Ta", 0.0574, 0.3092, 0.0695], ["O", 0.5739, 0.2675, 0.3565], ["O", 0.4564, 0.3087, 0.9959], ["O", 0.0324, 0.4458, 0.9864], ["Ta", 0.4475, 0.2405, 0.4631], ["Ta", 0.221, 0.3096, 0.6372], ["La", 0.6709, 0.5539, 0.9343], ["O", 0.2189, 0.3111, 0.1189], ["O", 0.371, 0.5212, 0.2068], ["O", 0.2942, 0.5013, 0.9636], ["O", 0.855, 0.5408, 0.8227], ["O", 0.8169, 0.7345, 0.2735], ["La", 0.9251, 0.3512, 0.7969], ["O", 0.0352, 0.6136, 0.5041], ["Ta", 0.3741, 0.3974, 0.8653], ["Ta", 0.2748, 0.1486, 0.1841], ["La", 0.8205, 0.8559, 0.0989], ["O", 0.6726, 0.4927, 0.6121], ["N", 0.2933, 0.4393, 0.7149], ["O", 0.6521, 0.1851, 0.1051], ["O", 0.8987, 0.7494, 0.7482], ["La", 0.2518, 0.4548, 0.3556], ["La", 0.6202, 0.0597, 0.2997], ["O", 0.4315, 0.7551, 0.717], ["La", 0.1606, 0.1007, 0.8407], ["N", 0.6931, 0.4383, 0.1234], ["N", 0.2275, 0.0145, 0.2609], ["La", 0.8837, 0.5475, 0.2114], ["O", 0.0725, 0.1655, 0.1771], ["O", 0.4885, 0.6352, 0.0339], ["O", 0.6589, 0.8812, 0.3953], ["O", 0.4373, 0.1385, 0.1669], ["Ta", 0.7919, 0.5989, 0.6721], ["Ta", 0.7928, 0.8004, 0.4183], ["O", 0.325, 0.2568, 0.322], ["O", 0.2646, 0.9506, 0.757], ["N", 0.1442, 0.3835, 0.5116], ["O", 0.5754, 0.0665, 0.7728], ["O", 0.0886, 0.2479, 0.7062], ["Ta", 0.6753, 0.1129, 0.6568], ["O", 0.3793, 0.7789, 0.1448], ["Ta", 0.9138, 0.9023, 0.8033], ["La", 0.7262, 0.346, 0.4918], ["O", 0.781, 0.6952, 0.5386], ["O", 0.9974, 0.0157, 0.7278], ["O", 0.8611, 0.0572, 0.2628], ["N", 0.4495, 0.8866, 0.9252], ["O", 0.8022, 0.9344, 0.9068], ["O", 0.7967, 0.2151, 0.6989], ["O", 0.296, 0.6094, 0.5036], ["La", 0.0325, 0.6479, 0.9239], ["Ta", 0.9865, 0.4421, 0.4678], ["O", 0.6572, 0.7629, 0.9779], ["O", 0.6127, 0.9126, 0.1447], ["La", 0.4695, 0.5476, 0.6444], ["La", 0.6181, 0.8571, 0.7936], ["La", 0.2722, 0.004, 0.4639], ["N", 0.5105, 0.4682, 0.8263], ["La", 0.4714, 0.1167, 0.9535], ["O", 0.1827, 0.8298, 0.4918], ["O", 0.3147, 0.1965, 0.5589], ["O", 0.2547, 0.7393, 0.9391], ["Ta", 0.7579, 0.303, 0.0716], ["O", 0.5644, 0.2331, 0.5934], ["O", 0.169, 0.6558, 0.1155], ["Ta", 0.0223, 0.0446, 0.2688], ["O", 0.3232, 0.228, 0.8192], ["O", 0.0467, 0.4679, 0.3163], ["O", 0.8314, 0.4791, 0.3847], ["O", 0.7619, 0.9675, 0.6811], ["O", 0.0353, 0.8748, 0.9202], ["La", 0.5008, 0.3572, 0.1802], ["O", 0.0788, 0.0751, 0.4243], ["O", 0.0159, 0.9035, 0.1832], ["Ta", 0.1731, 0.6891, 0.5578], ["O", 0.6638, 0.6637, 0.7486], ["O", 0.9186, 0.2882, 0.4813], ["O", 0.7198, 0.111, 0.4974], ["O", 0.1887, 0.7122, 0.7187], ["O", 0.8915, 0.673, 0.0463], ["Ta", 0.3175, 0.81, 0.8093], ["O", 0.4577, 0.0748, 0.4247]]}, "run_times": ["r²SCAN and HSE06 on the channel's crystal in our DFT code (8 atoms): 52 s on 16 vCPUs (AMD EPYC).", "melt, quench and vibrations of the glass with PET-MAD, 6 runs (93 atoms): 976 to 1,586 s each on 4 vCPUs (Intel Xeon).", "r²SCAN relaxation of the glass in our DFT code, 6 runs (93 atoms): 315 to 918 s each on 16 vCPUs (Intel Xeon).", "levels of the glass in our DFT code, once with HSE06 and twice with dielectric-dependent PBE0, 6 runs (93 atoms): 209 to 682 s each on 16 vCPUs (AMD EPYC, Intel Xeon).", "melt and quench of the insulator on the channel with PET-MAD, 10 runs (239 atoms): 629 to 1,453 s each on 16 vCPUs (AMD EPYC, Intel Xeon).", "r²SCAN relaxation of the stack in our DFT code, 10 runs (239 atoms): 342 to 2,094 s each on 16 vCPUs (AMD EPYC, Intel Xeon)."]}